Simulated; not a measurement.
{"formula": "FeNiRh4Al2", "space_group": "P4/mmm", "property": "surface energy and work function", "of": {"face": "(1 0 1)", "terminations": ["half a plane of Rh, with FeNi at 0.86 Å beneath it as cut", "half a plane of Rh, with 2 Al at 0.86 Å beneath it as cut"]}, "method": {"name": "r²SCAN on a slab", "program": "dft", "known_error": "In our r²SCAN tests on four faces of Fe and Ni, work functions were 0.25 to 1.0 eV too low, and Fe's mean surface energy matched measurement; other magnets' are untested."}, "notes": ["The slab was started in the crystal's magnetic order, and no other was tried at the face.", "The surface stress is rough: in our test on one face of a metal, it went from 0.8 to 1.9 N/m with the mesh and the thickness.", "The moments are sizes, for each element's outermost atoms, however deep those lie. Each is within a sphere whose radius is about 0.4 of its atom's shortest bond, so a change in that bond at the face changes the value by that alone.", "The cut leaves half of one plane on each side, and a face that ends in a whole plane can have very different values.", "The cut breaks 19.7 Rh–Al (2.57 Å), 19.7 Rh–Rh (2.96 to 2.99 Å), 9.8 Fe–Al (2.97 Å), 9.8 Fe–Rh (2.57 Å), 9.8 Ni–Al (2.97 Å) and 9.8 Ni–Rh (2.57 Å) bonds per nm², for the two new faces together.", "The slab's two sides differ, so its energy and stress are their means, and any pair of numbers is in the order of the terminations.", "The slab is bare and stoichiometric. A learned potential (PET-OMat) chose its cut and starting positions, from which r²SCAN relaxed it, with its middle held. A reconstruction may have been missed, and no other thickness was tried.", "The remaining notes are on the crystal's structure and ground state.", "r²SCAN can give a metal moments that are too large, or that the real one lacks, and can choose the wrong order."], "values": {"mean_surface_energy_J_per_m2": 2.63, "work_function_eV": [4.31, 4.46], "mean_tensile_surface_stress_averaged_over_directions_N_per_m": 2.4, "outer_atoms_move_out_from_slab_middle_A": [{"Rh": -0.25}, {"Rh": -0.19}], "moment_within_spheres_of_topmost_atoms_μB": [{"Rh": 0.72, "Ni": 1.12, "Fe": 3.45}, {"Rh": 0.45, "Ni": 0.95, "Fe": 3.31}], "their_moment_within_spheres_in_the_crystal_μB": [{"Rh": 0.56, "Ni": 1.06, "Fe": 3.44}, {"Rh": 0.56, "Ni": 1.06, "Fe": 3.44}]}, "structure": {"cell": {"a": 4.195, "c": 5.949}, "sites": [["Fe", "1a", 0, 0, 0], ["Ni", "1d", 0.5, 0.5, 0.5], ["Rh", "4i", 0, 0.5, 0.2489], ["Al", "1b", 0, 0, 0.5], ["Al", "1c", 0.5, 0.5, 0]], "relaxed_in": "r²SCAN", "starting_structure": "a calculated one from the Open Quantum Materials Database", "slab": {"atoms": 48, "thickness_A": 10.3, "surface_cell": {"a": 7.28, "b": 8.39, "gamma": 90.0}}}, "ground_state": {"method": "r²SCAN", "program": "dft", "energy_above_hull_meV_per_atom": 0, "magnetic_order": "ferromagnetic"}, "notes_on_the_results": {"notes": ["Another cut of this face gives 2.57 J/m², as the mean of its two sides.", "Another cut of this face gives 2.55 J/m²."]}, "run_times": {"this_property": ["The learned potential PET-OMat, first guess at the structure, which DFT may not use (8 atoms): 16 s on 4 vCPUs (Intel Xeon).", "The learned potential PET-OMat, screening and relaxations of candidate slabs, 3 runs (at most 96 atoms): from 36 s (1 face) to 2.1 min (13 faces) on 16 vCPUs (AMD EPYC), summing to 3.3 min.", "r²SCAN relaxation in a fixed cell, 5 runs (spin-polarised, cell with vacuum): from 59 s (16 atoms, 81 k-points, 4 steps) to 8.3 min (48 atoms, 25 k-points, 5 steps) on 16 vCPUs, summing to 16 min.", "r²SCAN single point, 9 runs (spin-polarised): from 11 s (8 atoms, 1,859 k-points) to 6.5 min (24 atoms, 104 k-points, cell with vacuum) on 16 vCPUs, summing to 24 min.", "Together these used 11 vCPU-hours.", "These runs were for 5 cuts of its faces together."]}}